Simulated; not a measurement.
{"formula": "Ag6TeF12", "space_group": "R-3", "property": "phonon spectrum", "method": {"name": "harmonic phonons by finite displacements in r²SCAN", "program": "Our DFT code for the forces and phonopy 4.13 for the interpolation, with our own scripts for the force constants and sums", "known_error": "In our tests of r²SCAN, 11 of 136 crystals with a measured structure had an imaginary mode, and in 7 crystals whose lowest mode was at 20i to 73i cm⁻¹, VASP's lay within 9 cm⁻¹ of it."}, "notes": ["The force constants are from frozen waves at 4 distinct wavevectors, on a superlattice that is at least 13 Å across.", "The electrons are smeared by 0.15 eV, which weakens any anomaly that comes from the Fermi surface.", "The zone's boundary is listed only where a wave doubles the cell.", "The k-points can move a metal's low modes far: in our tests a denser mesh raised one by half in one metal, and made a large imaginary one real in another.", "The spectrum is that of this magnetic state, and weak moments that the real metal lacks could hide an instability.", "The dispersion's lines are in the reciprocal axes of the conventional cell, and run from Γ up to the wave that doubles the primitive cell. A point with * is interpolated, which is least sure for the lowest branches, and can make a real mode imaginary.", "A negative frequency is an imaginary one.", "Wavevectors q are in the reciprocal axes of the conventional cell. After ≡ comes the shortest equivalent one.", "The values leave out spin–orbit coupling.", "The remaining notes are on the crystal's structure and ground state.", "Without a U, r²SCAN can turn an insulating oxide or halide with moments into a metal.", "r²SCAN can give a metal moments that are too large, or that the real one lacks, and can choose the wrong order."], "caution": "Some of these results are doubtful; see the notes after them.", "structure": {"cell": {"a": 10.251, "c": 9.715}, "sites": [["Ag", "18f", 0.036, 0.246, 0.643], ["Te", "3a", 0, 0, 0], ["F", "18f", 0.0154, 0.231, 0.399], ["F", "18f", 0.0511, 0.185, 0.8796]], "relaxed_in": "r²SCAN", "starting_structure": "a calculated one from the Alexandria database"}, "values": {"has_imaginary_modes": true, "most_imaginary_frequency_cm-1": -115, "most_imaginary_at": "Γ", "highest_frequency_cm-1": 421, "optical_frequencies_at_gamma_cm-1": [-115, -112, -112, 51, 55, 57, 57, 64, 64, 64, 64, 72, 73, 73, 76, 82, 82, 103, 103, 107, 107, 111, 111, 124, 124, 124, 126, 128, 155, 155, 163, 163, 171, 176, 181, 181, 191, 200, 200, 213, 213, 236, 236, 276, 276, 308, 308, 318, 320, 320, 352, 410, 410, 421], "frequencies_at_zone_boundary_cm-1": {"q = (0, 1/2, 1) ≡ (1/2, 1/2, 0)": [-111, -90, -75, 26, 39, 41, 47, 48, 50, 54, 61, 64, 65, 68, 71, 75, 77, 82, 83, 86, 96, 97, 103, 106, 112, 113, 122, 123, 125, 131, 137, 159, 165, 168, 169, 172, 176, 177, 181, 183, 185, 193, 197, 215, 217, 250, 274, 282, 312, 318, 335, 338, 342, 352, 390, 401, 421], "q = (1/2, 0, 1/2)": [-111, -109, -89, 30, 34, 42, 42, 48, 53, 58, 59, 60, 63, 68, 71, 75, 76, 81, 81, 88, 90, 97, 98, 110, 113, 120, 121, 126, 134, 135, 138, 148, 152, 160, 171, 176, 177, 180, 180, 184, 193, 193, 199, 219, 226, 242, 266, 280, 310, 316, 324, 331, 340, 346, 396, 411, 421], "q = (0, 0, 3/2) ≡ (0, 1, 1/2)": [-81, -71, -71, 33, 36, 42, 42, 49, 49, 56, 57, 57, 60, 64, 64, 73, 73, 76, 88, 88, 88, 92, 98, 98, 113, 125, 125, 128, 135, 135, 155, 155, 155, 155, 158, 169, 173, 180, 180, 188, 188, 189, 203, 203, 206, 260, 289, 289, 314, 314, 341, 341, 350, 361, 390, 390, 413]}, "dispersion_cm-1": {"(ζ, 0, 0)": {"ζ = 0": [-115, -112, -112, 0, 0, 0, 51, 55, 57, 57, 64, 64, 64, 64, 72, 73, 73, 76, 82, 82, 103, 103, 107, 107, 111, 111, 124, 124, 124, 126, 128, 155, 155, 163, 163, 171, 176, 181, 181, 191, 200, 200, 213, 213, 235, 236, 276, 276, 308, 308, 318, 320, 320, 352, 410, 410, 421], "ζ = 3/4*": [-96, -94, -83, 30, 38, 39, 43, 49, 53, 54, 56, 62, 68, 68, 70, 73, 77, 80, 86, 89, 94, 98, 100, 105, 112, 116, 120, 122, 126, 130, 142, 160, 163, 168, 170, 172, 174, 177, 179, 184, 186, 189, 202, 210, 218, 255, 278, 283, 317, 320, 327, 329, 346, 350, 394, 403, 419], "ζ = 3/2": [-111, -90, -75, 26, 39, 41, 47, 48, 50, 54, 61, 64, 65, 68, 71, 75, 77, 82, 83, 86, 96, 97, 103, 106, 112, 113, 122, 123, 125, 131, 137, 159, 165, 168, 169, 172, 176, 177, 181, 183, 185, 193, 197, 215, 217, 250, 274, 282, 312, 318, 335, 338, 342, 352, 390, 401, 421]}, "(ζ, ζ, 0)": {"ζ = 0": [-115, -112, -112, 0, 0, 0, 51, 55, 57, 57, 64, 64, 64, 64, 72, 73, 73, 76, 82, 82, 103, 103, 107, 107, 111, 111, 124, 124, 124, 126, 128, 155, 155, 163, 163, 171, 176, 181, 181, 191, 200, 200, 213, 213, 235, 236, 276, 276, 308, 308, 318, 320, 320, 352, 410, 410, 421], "ζ = 1/3*": [-111, -95, -85, 25, 29, 42, 48, 50, 51, 55, 59, 62, 67, 68, 69, 74, 76, 79, 84, 86, 91, 98, 104, 107, 113, 117, 119, 121, 123, 131, 137, 161, 165, 167, 170, 173, 175, 178, 182, 184, 188, 191, 200, 215, 223, 246, 272, 277, 313, 325, 328, 333, 340, 342, 398, 405, 421], "ζ = 1/2": [-111, -90, -75, 26, 39, 41, 47, 48, 50, 54, 61, 64, 65, 68, 71, 75, 77, 82, 83, 86, 96, 97, 103, 106, 112, 113, 122, 123, 125, 131, 137, 159, 165, 168, 169, 172, 176, 177, 181, 183, 185, 193, 197, 215, 217, 250, 274, 282, 312, 318, 335, 338, 342, 352, 390, 401, 421]}, "(0, 0, ζ)": {"ζ = 0": [-115, -112, -112, 0, 0, 0, 51, 55, 57, 57, 64, 64, 64, 64, 72, 73, 73, 76, 82, 82, 103, 103, 107, 107, 111, 111, 124, 124, 124, 126, 128, 155, 155, 163, 163, 171, 176, 181, 181, 191, 200, 200, 213, 213, 235, 236, 276, 276, 308, 308, 318, 320, 320, 352, 410, 410, 421], "ζ = 3/4*": [-98, -98, -93, 33, 33, 41, 46, 49, 49, 55, 55, 64, 64, 64, 71, 75, 75, 78, 93, 93, 94, 105, 105, 106, 110, 117, 117, 121, 128, 128, 147, 153, 153, 168, 168, 168, 179, 179, 179, 182, 188, 188, 207, 207, 221, 256, 281, 281, 313, 313, 326, 326, 331, 354, 403, 403, 421], "ζ = 3/2": [-81, -71, -71, 33, 36, 42, 42, 49, 49, 56, 57, 57, 60, 64, 64, 73, 73, 76, 88, 88, 88, 92, 98, 98, 113, 125, 125, 128, 135, 135, 155, 155, 155, 155, 158, 169, 173, 180, 180, 188, 188, 189, 203, 203, 206, 260, 289, 289, 314, 314, 341, 341, 350, 361, 390, 390, 413]}}, "density_of_states": {"bin_width_cm-1": 25, "percent_of_modes": [1, 8, 15, 11, 10, 6, 9, 11, 4, 2, 2, 2, 5, 5, 1, 1, 4], "percent_imaginary": 5.3}, "mean_frequency_cm-1": null, "zero_point_energy_meV_per_atom": null, "vibrational_entropy_J_per_K_mol_atoms": null, "isochoric_heat_capacity_J_per_K_mol_atoms": null}, "ground_state": {"method": "r²SCAN", "program": "our DFT code", "energy_above_hull_meV_per_atom": 73, "magnetic_order": "ferromagnetic"}, "notes_on_the_results": {"notes": ["The imaginary modes weren't calculated again with more k-points, although too few can make one where the bands are steep.", "There are imaginary modes at 4 of the 4 wavevectors that were calculated. The lowest calculated mode is 115i cm⁻¹ at Γ. It has 84% of its kinetic energy on F and 14% on Te, and moves the atoms mostly perpendicular to c. F moves furthest. So in r²SCAN the crystal would distort at 0 K, but that functional can invent such a mode in a magnetic metal. In our test it gave a stable ferromagnet (hcp Co) a mode of about 250i cm⁻¹ in two codes, where PBEsol has a real one at 266 cm⁻¹.", "The sums over the modes don't count as values, since they need every mode to be real. With every imaginary mode, which is 5.3% of all, taken as a real one of the same size, the sums over the zone give a mean frequency of 160 cm⁻¹, a zero-point energy of 29.8 meV per atom, and at 298 K an entropy of 37.6 and a heat capacity of 23.3 J/(K·mol of atoms). The lowest gap in the spectrum runs from 260 to 266 cm⁻¹.", "It's calculated as a metal, without LO–TO splitting, so if the real crystal has a gap, the top of each band of modes may be too low.", "The forces are those of its calculated ferromagnetic order at 0 K.", "The remaining notes are on the crystal's structure and ground state.", "The ground state's Fermi level lies about 0.3 eV below a gap of about 2.2 eV, with 2 holes between them for every 19 atoms."]}, "run_times": {"this_property": ["Our DFT code, r²SCAN single point, 92 runs (spin-polarised): from 21 s (19 atoms, 160 k-points) to 6.5 min (38 atoms, 80 k-points) on 16 vCPUs, summing to 4.3 h.", "phonopy, phonon spectrum and thermal properties from given force constants (19 atoms): 2 s on 4 vCPUs (Intel Xeon).", "phonopy, phonon density of states from given force constants (19 atoms): 2 s on 4 vCPUs (Intel Xeon).", "phonopy, phonon dispersion from given force constants (19 atoms): 1 s on 4 vCPUs (Intel Xeon).", "Together these used 69 vCPU-hours."]}}